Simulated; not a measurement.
{"formula": "ScAg7Zn5", "space_group": "Imm2", "property": "optical response and colour of a metal", "method": {"name": "r²SCAN", "program": "dft", "known_error": "In our tests on 21 metals, its reflectance near 633 nm missed the measured one by 4 percentage points in the median, but by 19 to 28 in copper, TiN and AuAl₂, and in an earlier test by 38 in VN."}, "notes": ["The spectrum is that of independent particles, without local fields or spin–orbit coupling. The free electrons' damping isn't calculated, but taken as 0.1 eV. The transitions between bands are smeared by 0.1 eV, and their lifetimes, which would smooth peaks and dips, are left out.", "A reflectance is a flat surface's at normal incidence, and the colour is that of its mirror reflection in daylight. They and ε are means over polarisations. The film is free-standing and has that mean ε, and the sunlight is AM1.5G. The sphere is far smaller than the wavelength, and a value for a range is a mean over photon energy. The dip is the lowest clear local minimum from 390 to 750 nm, and its place is only rough.", "r²SCAN puts the filled d bands of Ag too high, so any transitions from them begin too low, in a true metal by some tenths of an eV.", "The lowest plasmon is taken as the first energy at which ε₁ rises through zero with an ε₂ under 2, or under 5 if that zero is sharp. The strongest peak of energy loss can lie far higher."], "structure": {"cell": {"a": 5.094, "b": 9.137, "c": 9.222}, "sites": [["Sc", "2a", 0, 0, 0], ["Ag", "2a", 0, 0, 0.3449], ["Ag", "2a", 0, 0, 0.6499], ["Ag", "2b", 0, 0.5, 0.2843], ["Ag", "4d", 0, 0.2996, 0.5088], ["Ag", "4d", 0, 0.3457, 0.0031], ["Zn", "2b", 0, 0.5, 0.7245], ["Zn", "8e", 0.2493, 0.2515, 0.7563]], "relaxed_in": "r²SCAN", "starting_structure": "a calculated one from the Alexandria database"}, "values": {"unscreened_plasma_energy_of_free_electrons_eV": 5.12, "least_unscreened_plasma_energy_over_polarisations_eV": 4.85, "polarisation_of_plasmon_and_onset": "along a", "lowest_plasmon_eV": 7.8, "interband_onset_eV": null, "reflectance_percent": {"450 nm": 57, "550 nm": 69, "633 nm": 75, "650 nm": 76}, "permittivity_at_633_nm": {"ε1": -16, "ε2": 13}, "dip_in_reflectance": {"wavelength_nm": 410, "reflectance_percent": 55}, "interband_ε2": {"0.5 eV": 125, "0.75 eV": 82, "1 eV": 48, "1.25 eV": 29, "1.5 eV": 23, "2 eV": 12, "3 eV": 10, "5 eV": 4.4}, "plasmonic_quality_−ε1/ε2_at_633_nm": 1.2, "colour_CIELAB": {"L*": 86, "a*": 1, "b*": 10, "C*": 10}, "sunlight_absorbed_by_an_opaque_piece_percent": 26, "daylight_through_a_10_nm_film_percent": 31, "width_of_hyperbolic_range_eV": 0.0, "absorption_of_a_small_sphere_in_water_um2_per_um3": {"400 to 700 nm": 20, "700 to 1350 nm": 2.9}, "mean_interband_ε2_from_800_to_2500_nm": 57}, "ground_state": {"method": "r²SCAN", "program": "dft", "energy_above_hull_meV_per_atom": 27, "magnetic_order": "none"}, "notes_on_the_results": {"notes": ["The free electrons' plasma energy is 5.12 eV (5.5 along a, 5.0 along b and 4.9 along c). The plasmon is given for light polarised along a, where the crystal conducts best. With the transitions between bands, the lowest plasmon lies at 7.80 eV, where that polarisation's ε₁ rises through zero and ε₂, with the free electrons' part, is 1.8. By axis, the lowest plasmons are: 7.80 eV along a, none under 8 eV (a zero at 7.53 eV is too damped) along b and none under 8 eV along c.", "For light polarised along a, the ε₂ of the transitions between bands is already over 1 at 0.3 eV, the lowest energy that is looked at, so no onset is given. A clear window, in which it stays under 1 just above the plasmon, is looked for only where the plasmon lies under 5 eV.", "At 633 nm, depending on the polarisation, it reflects 76% along a, 75% along b and 74% along c, a contrast of 3 points by the unrounded values.", "The absorption of a small sphere of it in water has no strong, clear peak between 0.5 and 5 eV, but rises to 122 μm² per μm³ by 5 eV. The sphere's plasmon needs ε₁ near −3.5 and a small ε₂.", "From 7.53 eV to 8 eV, the highest that is looked at, ε₁ is negative for one polarisation and positive for another. But to count as hyperbolic it has to be larger in size than ε₂ in both, and no such range is 0.05 eV wide. Within that stretch it comes nearest at 7.86 eV, where ε is 0.05 + 1.8i along a, 0.01 + 2.2i along b and −0.05 + 2.1i along c."]}, "run_times": {"this_property": ["r²SCAN single point with independent-particle optics (13 atoms, 320 k-points, 80-point k-mesh for the optics, 174 bands, k·p interpolation between the k-points): 2.1 min on 4 vCPUs (AMD EPYC)."]}}